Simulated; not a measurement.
{"formula": "NiCo3O8", "space_group": "Cmc2_1", "property": "refractive index and optical absorption", "method": {"name": "r²SCAN+U by independent particles, moved to HSE06's gap, without excitons, local fields, phonons or spin–orbit coupling", "program": "dft", "known_error": "In our test on pyrite, in which so large a shift was set by d levels, this method put the edge of absorption over 1 eV too high."}, "notes": ["The onsets share the error of HSE06's gap. In our tests on 44 magnetic insulators of 3d metals, HSE06 missed the measured gap, mostly an edge of absorption, by 0.7 eV on average, and was usually too wide.", "The remaining notes are on the crystal's structure and ground state.", "In our tests on oxides, the gap in r²SCAN with a U missed measured ones by 0.5 eV on average, and was about as often too wide as too narrow.", "r²SCAN+U can choose the wrong magnetic order, or give one to a crystal that really has none.", "With a U, an order of the d orbitals can distort a crystal far more than it really does."], "caution": "Some of these results are doubtful; see the notes after them.", "values": {"refractive_index_at_long_wavelengths": 3.13, "electronic_permittivity": 9.82, "refractive_index_at_589_nm": 4.16, "refractive_index_at_589_nm_by_polarisation": {"along a": 4.08, "along b": 3.89, "along c": 4.49}, "birefringence_at_long_wavelengths": 0.047, "birefringence_at_589_nm": 0.595, "abbe_number": null, "onset_of_direct_absorption_at_1_per_μm_eV": 2.04, "onset_above_band_gap_eV": 0.15, "onset_of_direct_absorption_at_10_per_μm_eV": 2.2, "direct_absorption_at_589_nm_per_μm": 4.1, "efficiency_of_an_ideal_solar_cell_0.5_μm_thick_by_direct_absorption_percent": 20.6}, "structure": {"cell": {"a": 5.565, "b": 9.576, "c": 8.446}, "sites": [["Ni", "4a", 0, 0.1643, 0], ["Co", "4a", 0, 0.3298, 0.2723], ["Co", "8b", 0.2494, 0.0827, 0.2764], ["O", "4a", 0, 0.0192, 0.1452], ["O", "4a", 0, 0.1678, 0.387], ["O", "4a", 0, 0.3318, 0.8779], ["O", "4a", 0, 0.4975, 0.1635], ["O", "8b", 0.2211, 0.2386, 0.1416], ["O", "8b", 0.2475, 0.4195, 0.3826]], "relaxed_in": "r²SCAN+U (U = 2.4 eV on Ni and 2.3 eV on Co)", "starting_structure": "a calculated one from the Materials Project"}, "ground_state": {"method": "r²SCAN+U", "program": "dft", "energy_above_hull_meV_per_atom": 199, "magnetic_order": "antiferromagnetic"}, "notes_on_the_results": {"notes": ["The shift to HSE06's gap, of 1.03 eV, is probably set by d or f levels. It would then be false for the other transitions, and this spectrum far from the real one.", "Every transition is moved up by 1.03 eV, which makes the least direct gap 1.89 eV, as in HSE06. That is also its band gap.", "The transition across r²SCAN+U's least direct gap is forbidden or nearly so: its Kane energy 2|p|²/m is under 0.01 eV. The first transition at that point whose mean Kane energy is 1 eV or more lies 1.98 eV higher.", "The polarisations' onsets lie close together: their spread, from where one reaches 1 per μm to where all do, is 0.03 eV.", "Up to 9 eV, the mean ε₂, smoothed by 0.1 eV, has a peak of 13 at 4.3 eV.", "Light of 589 nm lies above the direct gap, so the index there is the real part of a complex one, which we haven't tested and which can change fast with the wavelength. The mean index rises by 0.1124 from 656 to 486 nm, for an Abbe number of 28.2, which doesn't count, since the crystal absorbs at or near those wavelengths.", "Sunlight (AM1.5G) offers 17.3 mA/cm² above the band gap of 1.89 eV, of which a film 500 nm thick on a mirror, with no reflection at its front, absorbs 14.2. With only the radiative loss of a perfect absorber with that gap, a film's efficiency would be 20.6%. That is as uncertain as the absorption near the edge.", "The shift exceeds the gap that it corrects, so the strength of the absorption near the edge is uncertain. Where that absorption is strong, the index is uncertain too, even at long wavelengths. In a magnet one shift for all transitions is crude, and those within an ion's own shell, which colour many such crystals, are missing.", "If this gap lies between the filled and the empty d levels of Ni, HSE06 may overstate it, since in pyrite it sets such levels over 1 eV farther apart than GW does (Zhang and Jiang, 2021, Front. Chem. 9, 747972). The onsets would then be too high, and the index too low.", "The remaining notes are on the crystal's structure and ground state.", "The crystal's structure is within 0.1 Å of space group P6_3mc.", "The crystal's relaxation began in space group P6_3mc with 24 atoms in the primitive cell, and didn't keep that symmetry.", "Another structure of this formula, one from the Materials Project in space group R-3m, lies 23 meV per atom below the crystal."]}, "run_times": {"this_property": ["HSE06 single point with band energies (48 atoms, 16 k-points, bands at 1 k-point, spin-polarised): 2.2 min on 32 vCPUs (Intel Xeon).", "r²SCAN+U single point with independent-particle optics (48 atoms, 120 k-points, 426 bands, k·p interpolation between the k-points, spin-polarised): 11 min on 16 vCPUs (Intel Xeon).", "r²SCAN+U single point with independent-particle optics (48 atoms, 120 k-points, 1 k-point for the optics, 137 empty bands, spin-polarised): 22 min on 16 vCPUs (Intel Xeon).", "Together these used 10 vCPU-hours."]}}